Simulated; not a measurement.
{"formula": "Ca3As2P", "space_group": "P-62m", "property": "Pockels effect", "method": {"name": "r²SCAN perturbation theory for χ⁽²⁾, the Raman tensors and the Born charges, and r²SCAN+rVV10 finite displacements for the vibrations at Γ, in a clamped cell at 0 K and at low optical frequency", "program": "The DFT code, with our own scripts for combining those by Veithen, Gonze and Ghosez's formula", "known_error": "The error of these figures isn't known, since our tests against measurement counted no such run."}, "caution": "Some of these results are doubtful; see the notes after them.", "structure": {"cell": {"a": 7.751, "c": 5.824}, "sites": [["Ca", "3f", 0.3063, 0, 0], ["Ca", "3g", 0.6519, 0, 0.5], ["As", "4h", "1/3", "2/3", 0.2181], ["P", "2e", 0, 0, 0.3051]], "relaxed_in": "r²SCAN+rVV10", "starting_structure": "a calculated one, made by putting other elements into a structure from the Materials Project or the Crystallography Open Database and relaxing it with the learned potential PET-OMat"}, "values": {"largest_r_pm_per_V": null, "largest_n3r_pm_per_V": null, "largest_n3r_over_the_permittivity_along_the_field_pm_per_V": null}, "ground_state": {"method": "r²SCAN+rVV10", "program": "dft", "energy_above_hull_meV_per_atom": 0, "magnetic_order": "none"}, "notes_on_the_results": {"notes": ["This run failed a check, so its figures are only in these notes, as calculated, and aren't given as values. In r²SCAN+rVV10 the gap is only 0.13 eV, under our limit of 0.3 eV, below which a response of third order may be far off.", "The electrons' response keeps r²SCAN's own gap, which is about 0.2 eV on its k-mesh, though a mesh can miss the band edges. The cell is clamped, as above its acoustic resonances, so the part that a piezoelectric strain adds is left out.", "r in pm/V, with its electrons' and its ions' parts in brackets, and x along a and z along c: r₁₁ = +0.47 (+0.45, +0.01), and symmetry gives the rest.", "The largest coefficient for any polarisation of the light and direction of the field is 0.47 pm/V, for light polarised along a and a field along a. The clamped permittivity along that field is 9.87.", "Of that coefficient, taken as positive, the electrons give +0.45 pm/V and the ions +0.01. The ions' largest parts come from the vibrations at 218 cm⁻¹ (−0.20 pm/V, with its kinetic energy 77% on Ca and 23% on As), 251 cm⁻¹ (+0.16 pm/V, with 64% on P and 36% on Ca) and 154 cm⁻¹ (+0.06 pm/V, with 54% on Ca, 25% on P and 21% on As).", "The electrons' refractive index n at low frequency is 2.508 for light polarised across c and 3.588 along it. A field E changes the refractive index n by −n³rE/2.", "The product n³r reaches 7.36 pm/V, for about the same light and field as r.", "The ratio of n³r to the clamped permittivity along the field reaches 0.75 pm/V, for about the same light and field as r.", "The remaining notes are on the crystal's structure and ground state.", "In r²SCAN+rVV10, a gap as narrow as this crystal's is often half the real one, or less."]}, "run_times": {"this_property": ["r²SCAN DFPT Raman tensors and χ⁽²⁾ with their ground state (12 atoms, 36 k-points, 2,160-point k-mesh for the density and further k-points of its own for the field's response): 16 min on 16 vCPUs (AMD EPYC).", "r²SCAN+rVV10 finite-difference Γ-point phonons with their ground state (12 atoms, 96 k-points): 50 s on 16 vCPUs (AMD EPYC).", "r²SCAN DFPT permittivity and Born charges with their ground state (12 atoms, 96 k-points, 1,400-point k-mesh for the density and further k-points of its own for the field's response): 3.0 min on 16 vCPUs (AMD EPYC).", "Together these used 5.2 vCPU-hours."]}}